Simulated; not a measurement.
{"formula": "Hf2SnC", "space_group": "P6_3/mmc", "property": "relaxed structure and ground state", "method": {"name": "r²SCAN", "program": "dft", "spin_orbit_shift_from": {"band gap": "r²SCAN+SOC", "formation energy": "r²SCAN+SOC"}, "in_general": "The crystal is relaxed with density functional theory in a plane-wave PAW code, using r²SCAN, a meta-GGA functional, with spin. DFT starts from a learned potential's guess (PET-MAD or PET-OMat) where that lies near the starting structure, and from the starting structure too where the guess goes far. A few collinear magnetic orders are tried wherever a moment survives, and the relaxation keeps the starting symmetry unless such an order lowers it. All this is at 0 K, for perfectly ordered crystals, without zero-point energy, spin–orbit coupling, a Hubbard U or long-range dispersion forces.", "caveats": ["Grey tin, the reference for Sn, really lies about 0.02 eV per atom below white tin, the metal (Mehl et al., arXiv:2010.07168), and r²SCAN makes that 0.13. So a metal's formation energy can be about 0.1 eV too high for each Sn atom, as our fit to measured intermetallics also finds, with a wide scatter. That changes its energy above competing phases only as far as elemental Sn is one of those competing phases.", "In tests, the formation energies of hafnium's oxides and nitrides differed by up to 0.07 eV per atom between programs that used the same functional."]}, "notes": ["Grey tin, the reference for Sn, really lies about 0.02 eV per atom below white tin, the metal (Mehl et al., arXiv:2010.07168), and r²SCAN makes that 0.13. So a metal's formation energy can be about 0.1 eV too high for each Sn atom, as our fit to measured intermetallics also finds, with a wide scatter. That changes its energy above competing phases only as far as elemental Sn is one of those competing phases."], "values": {"volume_Å3_per_atom": 17.32, "density_g_per_cm3": 11.69, "formation_energy_eV_per_atom": -0.833, "cohesive_energy_eV_per_atom": 6.73, "band_gap_eV": 0.0, "formation_energy_with_spin_orbit_eV_per_atom": -0.834, "band_gap_with_spin_orbit_eV": 0.0, "magnetic_order": "none"}, "structure": {"cell": {"a": 3.329, "c": 14.432}, "sites": [["Hf", "4f", "1/3", "2/3", 0.585], ["Sn", "2c", "1/3", "2/3", 0.25], ["C", "2a", 0, 0, 0]], "relaxed_in": "r²SCAN", "starting_structure": "a calculated one from the Materials Project", "before_relaxation": {"space_group": "P6_3/mmc", "cell": {"a": 3.327, "c": 14.416}, "sites": [["Hf", "4f", "1/3", "2/3", 0.5844], ["Sn", "2c", "1/3", "2/3", 0.25], ["C", "2a", 0, 0, 0]]}}, "notes_on_the_results": {"notes": ["Relaxed Hf₂SnC: space group P6_3/mmc, 8 atoms in the primitive cell, 17.32 Å³ per atom, 11.69 g/cm³", "Neighbours: Hf has 3 C at 2.28 Å, 3 Sn at 3.06 Å and 9 Hf (3 at 3.12 and 6 at 3.33 Å). Sn has 6 Hf at 3.06 Å and 6 Sn at 3.33 Å [anticuboctahedron]. C has 6 Hf at 2.28 Å [CHf₆ octahedron, angles 86 to 94°].", "Formation energy: −0.833 eV per atom, from hcp Hf (space group P6_3/mmc), grey Sn (space group Fd-3m) and graphite (space group P6_3/mmc).", "Magnetism: no moments. No lower state came from starting with parallel spins.", "Band gap (r²SCAN): none, so it is a metal. The density of states at the Fermi level, averaged over about 0.1 eV, is 0.37 per eV per atom.", "In r²SCAN it is a metal with spin–orbit coupling and without it. The coupling raises the density of states at the Fermi level by 0.01 per eV per atom, to 0.38.", "In r²SCAN the coupling lowers the formation energy by 0.001 eV per atom, to −0.834."]}, "run_times": {"this_calculation": ["r²SCAN single point, 5 runs (8 atoms): from 5 s (363 k-points, light settings) to 9 s (900 k-points) on 4 vCPUs (AMD EPYC), summing to 34 s.", "r²SCAN relaxation (8 atoms, 363 k-points, 5 steps): 8 s on 4 vCPUs (AMD EPYC).", "r²SCAN relaxation (8 atoms, 900 k-points, 5 steps): 7 s on 16 vCPUs (AMD EPYC).", "r²SCAN single point with band energies (8 atoms, 432 k-points, bands at 150 k-points): 12 s on 4 vCPUs (AMD EPYC).", "r²SCAN single point with density of states (8 atoms, 162 k-points, 1,296-point k-mesh for the density of states): 8 s on 4 vCPUs (AMD EPYC).", "r²SCAN+SOC single point with density of states (8 atoms, 162 k-points, 1,296-point k-mesh for the density of states): 17 s on 16 vCPUs (AMD EPYC).", "Together these used 11 vCPU-minutes."]}}